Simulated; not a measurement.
{"formula": "BaCuAl", "space_group": "Pnma", "property": "orbital make-up of the electronic states", "method": {"name": "r²SCAN, with Löwdin's projections of the states", "program": "our DFT code", "known_error": "In our tests on 61 crystals, our DFT code and VASP agreed within 0.05 eV on a centre and 1 point on a share nine times in ten, but another choice of orbitals often changes a share by 10 to 60% of itself, and typically moves a centre by 0.1 eV, or by 0.3 for an early metal's d and 0.7 for a metal's p."}, "notes": ["Our DFT code projects the states on free atoms' orbitals, made orthogonal by Löwdin's method, and our own script averages over energy, so counts and shares are approximate.", "A shell's centre is the mean energy of the middle 80% of its filled states, over all its element's atoms, and its marks are the means around their 10% and 90% points. Its count includes its share of the bonds, so a formally empty shell has one too.", "Energies are from the Fermi level, and states are counted down to −12 eV, or −17 for Ba 5p and Al 3p. A shell may have gaps between its marks, so its centre is a mean and needn't be a level. Weight in a distant band can pull a mark far out, and the centre too.", "Densities of states are of both spins, and are converged to about 5%, except beside narrow peaks and in dips. Those at the Fermi level are averaged over about 0.1 eV, so beside a steep edge they take in its tail.", "The rest of the states lies in shells that aren't named, such as most elements' outer s, or in no orbital, as between the atoms. Most metals' empty p shells aren't projected on, so their neighbours' counts and shares take in part of that weight.", "The empty d shell of Ba is projected on for the shares, and not for the counts.", "The d shell of Ba is wide enough to take in part of the neighbours' states, so its weight at the Fermi level can be too high.", "These states are calculated without spin–orbit coupling, which would split Ba 5p."], "caution": "The crystal's structure or ground state is in some doubt; see the notes after the results.", "structure": {"cell": {"a": 7.477, "b": 4.76, "c": 8.202}, "sites": [["Ba", "4c", 0.0545, 0.25, 0.1516], ["Cu", "4c", 0.3004, 0.25, 0.8523], ["Al", "4c", 0.1145, 0.25, 0.5551]], "relaxed_in": "r²SCAN", "starting_structure": "a guess, made by putting other elements into a known structure and scaling its cell"}, "values": {"filled_shells": {"Ba 5p": {"electrons_per_atom": 5.9, "centre_eV": -13.93, "lower_mark_eV": -14.5, "upper_mark_eV": -13.1}, "Cu 3d": {"electrons_per_atom": 9.8, "centre_eV": -3.19, "lower_mark_eV": -3.5, "upper_mark_eV": -2.8}, "Al 3p": {"electrons_per_atom": 2.8, "centre_eV": -2.13, "lower_mark_eV": -6.1, "upper_mark_eV": -0.5}}, "states_at_the_fermi_level_per_eV_per_atom": 0.18, "mean_states_per_eV_per_atom_in_ranges_from_the_fermi_level": {"−1.5 to 0 eV": 0.49, "−0.3 to 0 eV": 0.2, "0 to 0.3 eV": 0.23, "0 to 1.5 eV": 0.56}, "shares_at_the_fermi_level_percent": {"Ba 5d": 51, "Al 3p": 26, "Cu 3d": 6, "the rest": 17}, "states_at_the_fermi_level_per_eV_per_atom_of_its_element": {"Ba 5d": 0.27, "Cu 3d": 0.031, "Al 3p": 0.14}}, "ground_state": {"method": "r²SCAN", "program": "our DFT code", "energy_above_hull_meV_per_atom": 133, "magnetic_order": "none"}, "notes_on_the_results": {"notes": ["Within 1.5 eV of the Fermi level the density of states, per eV and atom and averaged over about 0.1 eV, is highest (0.89) at −0.90 eV. It stays above half of that from −1.28 to −0.43 eV. Within 1.5 eV of the Fermi level it is lowest (0.15) at −0.10 eV.", "The remaining notes are on the crystal's structure and ground state.", "Started from a learned potential's guess instead, DFT relaxes the crystal into another form, with space group Pnma and 27.56 Å³ per atom, which is 53 meV per atom lower.", "Another structure of this formula, one from Alexandria in space group P4/nmm, lies 89 meV per atom below the crystal."]}, "run_times": {"this_property": ["Our DFT code, r²SCAN single point with density of states, 2 runs (12 atoms, 200 k-points, 1,008-point k-mesh for the density of states): 60 to 77 s each on 16 vCPUs (Intel Xeon).", "Of these, the runs added for the analysis of the shells (methods run: r²SCAN) used 21 vCPU-minutes.", "Of these, the runs added for the analysis of the Fermi level (methods run: r²SCAN) used 16 vCPU-minutes.", "A calculation may also rest on runs that weren't added for it."]}}